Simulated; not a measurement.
{"material": "P6/mmm YGa₂(10-11) on Cmcm ScGe(010)", "family": "joints between two conductors", "design": {"substrate": "ScGe", "film": "YGa2", "fit": 1}, "method": "One abrupt interface between two stoichiometric slabs in vacuum, at 0 K, with the film strained to the substrate. Indices are on the axes of each space group's standard setting. Each crystal was relaxed beforehand in r²SCAN+rVV10 in VASP. The learned potential PET-MAD ranked its faces and endings, and with D3 chose the arrangement, and but for magnetic metals and some other magnets set the film's thinning and inner displacements and each slab's far face, which DFT holds as they are. r²SCAN+rVV10 in our DFT code (PAW, 480 eV, dipole correction) relaxed up to 6 Å on each side of the interface, and the same atoms of each slab alone, for up to three pairs of endings. The values are those of the pair with the highest work of separation less the cost of its two cuts, which is the potential's less what the bare slabs gain in DFT.", "check_against_measurements": {"summary": "The works were compared with published values for 30 pairs. The 6 pairs of solid elements, whose values rest on estimated surface energies, were 0.27 J/m² off (root mean square), but the 24 of a metal on a carbide, nitride or boride, mostly measured as liquid drops and then raised by 28% (the median by which the solid metals' calculated surface energies exceed their liquids' measured surface tensions), were 1.3 J/m² too high on average, and their differences hardly beat predicting none (1.15 against 1.26 J/m²). The work functions of 41 faces, nearly all of elements, were 0.31 eV off, and 0.11 eV too low on average. Works between other compounds, and the distance, are unchecked. About a fifth of the library was added after this comparison: most of its magnets, ordered alloys and semimetals, every crystal of over 24 atoms, and those with Pr, Nd or a noble gas.", "properties": {"work of separation": {"bar": "missed, with an error in a change of 1.18 J/m², against a bar of 0.45 and 1.44 for predicting no change", "least_change_taken_as_resolved": "1.45 J/m²"}, "contact potential": {"bar": "missed, with an error in a change of 0.41 eV, against a bar of 0.30 and 0.82 for predicting no change", "least_change_taken_as_resolved": "0.45 eV"}}}, "warnings": ["Nothing tests how far the two crystals would react in time, or whether this interface could be grown. Other faces, endings or oxygen contents can give very different values."], "substrate": {"formula": "ScGe", "space_group": "Cmcm", "lattice_lengths_A": [4.009, 10.064, 3.758], "face": "(010)", "cells_in_the_ending": 1, "outer_planes_before_relaxing": "Sc, Ge at 0.5 Å, Ge at 2.3 Å, Sc at 2.7 Å", "on_the_relaxed_bare_face": "each element's outermost atom lies at a depth of 0.0 Å for Sc and 0.2 Å for Ge", "bare_work_function_eV": 2.85}, "film": {"formula": "YGa2", "space_group": "P6/mmm", "lattice_lengths_A": [4.164, 4.164, 4.111], "face": "(10-11)", "cells_in_the_ending": 1, "outer_planes_before_relaxing": "Ga, Y at 0.5 Å, Ga at 0.9 Å, Ga at 2.7 Å", "on_the_relaxed_bare_face": "each element's outermost atom lies at a depth of 0.0 Å for Ga and 0.4 Å for Y", "note": "The lattice lengths are the unstrained crystal's, and the bare levels the strained film's.", "bare_work_function_eV": 4.13}, "fit": "2 cells of YGa₂(10-11) on 3 of ScGe(010), with [1-210] along [100], in 45.2 Å² and 66 atoms; the film is strained by +3.1% and −3.7% in the plane and +0.7% along its normal", "values": {"work_of_separation_J_per_m2": 1.69, "shortest_distance_across_A": 2.69, "contact_potential_eV": 1.28}, "standard_errors": {}, "definitions": {"work_of_separation_J_per_m2": "The energy to part the interface into two relaxed slabs, with the film still strained.", "shortest_distance_across_A": "The shortest distance between an atom of the substrate and one of the film.", "contact_potential_eV": "The film's work function less the substrate's, on the bare faces that join."}, "search": ["the learned potential PET-MAD, with D3's dispersion, relaxed 32 placings, and has a work of separation of 1.99 J/m² for this one", "ScGe ends, before relaxing and in one cell of its face, in Sc, Ge at 0.5 Å, Ge at 2.3 Å, Sc at 2.7 Å", "YGa₂ ends, before relaxing and in one cell of its face, in Ga, Y at 0.5 Å, Ga at 0.9 Å, Ga at 2.7 Å"], "other_endings": [], "bonding": "shortest distance across 2.69 Å (Ga–Ge, the film's atom first); contacts within 1.17 times their covalent radii and 0.7 Å of both atoms' shortest: Ga–Ge 2.2 per nm² at 2.69 Å, Ga–Sc 11.1 per nm² at 2.87–2.95 Å, Y–Ge 6.6 per nm² at 3.23–3.36 Å, Y–Sc 6.6 per nm² at 3.24–3.46 Å", "structure": {"cell_A": [[0.0, 4.009, 0.0], [-11.275, 0.0, 0.0], [0.0, 0.0, 40.32]], "symbols": "Sc Ge Ge Sc Sc Ge Ge Sc Sc Ge Ge Sc Sc Ge Ge Sc Sc Ge Ge Sc Sc Ge Ge Sc Sc Ge Ge Sc Sc Ge Ge Sc Sc Ge Ge Sc Ga Y Ga Ga Y Ga Ga Y Ga Ga Y Ga Ga Y Ga Ga Y Ga Ga Y Ga Ga Y Ga Ga Y Ga Ga Y Ga", "substrate_atoms": 36, "positions_from_the_learned_potential_A": [[-4.71, 0.0, 6.98], [-6.59, 2.01, 7.21], [-4.71, 2.0, 9.11], [-6.58, 0.0, 9.58], [-4.7, 2.0, 11.85], [-6.58, 0.0, 12.32], [-4.7, 4.01, 14.13], [-6.58, 2.0, 14.6], [-4.75, 0.0, 16.84], [-6.62, 2.01, 17.35], [-4.65, 2.01, 19.13], [-6.47, 0.01, 19.57], [-0.95, 0.0, 6.98], [-2.83, 2.01, 7.21], [-0.95, 2.0, 9.11], [-2.83, 0.0, 9.58], [-0.94, 2.0, 11.85], [-2.82, 0.0, 12.32], [-0.94, 4.01, 14.13], [-2.82, 2.0, 14.6], [-0.91, 0.0, 16.89], [-2.84, 2.01, 17.28], [-1.04, 2.01, 19.19], [-2.85, 0.0, 19.45], [-8.47, 0.0, 6.98], [-10.35, 2.01, 7.21], [-8.46, 2.0, 9.11], [-10.34, 0.0, 9.58], [-8.46, 2.0, 11.85], [-10.34, 0.0, 12.32], [-8.46, 4.01, 14.13], [-10.34, 2.0, 14.6], [-8.46, 0.0, 16.96], [-10.3, 2.01, 17.44], [-8.46, 2.01, 19.66], [-10.48, 0.0, 19.63], [-10.07, 3.99, 33.34], [-0.87, 1.99, 32.93], [-8.86, 1.99, 32.69], [-1.71, 4.0, 30.72], [-9.62, 4.0, 30.24], [-0.74, 2.0, 29.84], [-10.47, 2.0, 28.02], [-1.59, 4.0, 27.55], [-9.62, 4.0, 27.08], [-8.09, 4.0, 25.26], [-10.44, 2.0, 24.79], [-1.42, 4.0, 24.47], [-0.14, 4.01, 22.38], [-2.4, 2.0, 22.16], [-10.19, 2.0, 21.73], [-4.44, 1.99, 33.34], [-6.51, 4.0, 32.93], [-3.23, 3.99, 32.69], [-7.35, 1.99, 30.72], [-3.99, 1.99, 30.24], [-6.38, 4.0, 29.84], [-4.83, 4.0, 28.02], [-7.22, 2.0, 27.55], [-3.98, 2.0, 27.08], [-2.51, 2.0, 25.19], [-4.84, 4.0, 24.81], [-7.07, 2.0, 24.42], [-5.83, 2.0, 22.25], [-8.14, 4.01, 22.31], [-4.51, 4.0, 21.78]], "relaxed_positions_A": [[-4.71, 0.0, 6.98], [-6.59, 2.01, 7.21], [-4.71, 2.0, 9.11], [-6.58, 0.0, 9.58], [-4.7, 2.0, 11.85], [-6.58, 0.0, 12.32], [-4.7, 4.01, 14.13], [-6.58, 2.0, 14.6], [-4.75, -0.0, 16.8], [-6.65, 2.0, 17.34], [-4.69, 2.0, 19.01], [-6.45, -0.0, 19.58], [-0.95, 0.0, 6.98], [-2.83, 2.01, 7.21], [-0.95, 2.0, 9.11], [-2.83, 0.0, 9.58], [-0.94, 2.0, 11.85], [-2.82, 0.0, 12.32], [-0.94, 4.01, 14.13], [-2.82, 2.0, 14.6], [-0.92, -0.0, 16.89], [-2.82, 2.0, 17.27], [-1.1, 2.0, 19.22], [-2.93, -0.0, 19.43], [-8.47, 0.0, 6.98], [-10.35, 2.01, 7.21], [-8.46, 2.0, 9.11], [-10.34, 0.0, 9.58], [-8.46, 2.0, 11.85], [-10.34, 0.0, 12.32], [-8.46, 4.01, 14.13], [-10.34, 2.0, 14.6], [-8.49, -0.0, 16.99], [-10.34, 2.0, 17.46], [-8.45, 2.0, 19.71], [-10.54, -0.0, 19.69], [-10.09, 4.0, 33.43], [-0.89, 2.0, 33.02], [-8.88, 1.99, 32.78], [-1.73, 4.0, 30.81], [-9.64, 4.0, 30.33], [-0.76, 2.0, 29.93], [-10.49, 2.0, 28.11], [-1.6, 4.01, 27.64], [-9.64, 4.01, 27.17], [-8.05, 4.01, 25.38], [-10.42, 2.0, 24.87], [-1.53, 4.01, 24.45], [-0.03, 4.01, 22.53], [-2.37, 2.0, 22.19], [-10.18, 2.0, 21.77], [-4.45, 1.99, 33.43], [-6.53, 4.0, 33.02], [-3.24, 4.0, 32.78], [-7.37, 2.0, 30.81], [-4.0, 2.0, 30.33], [-6.4, 4.0, 29.93], [-4.85, 4.01, 28.11], [-7.24, 2.0, 27.64], [-4.0, 2.0, 27.17], [-2.42, 2.0, 25.35], [-4.81, 4.01, 24.91], [-7.09, 2.0, 24.49], [-5.72, 2.0, 22.44], [-8.09, 4.01, 22.38], [-4.54, 4.01, 21.8]], "largest_force_eV_per_A": 0.029}, "run_times": ["structure search with the learned potential PET-MAD and D3 (66 atoms): 111 s on 16 vCPUs (AMD EPYC).", "r²SCAN+rVV10 relaxation of a slab in our DFT code, 3 runs (30 to 66 atoms): 30 to 131 s each on 16 vCPUs (AMD EPYC).", "r²SCAN+rVV10 single point of a slab in our DFT code, 3 runs (30 to 66 atoms): 27 to 119 s each on 16 vCPUs (AMD EPYC)."]}